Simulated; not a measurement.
{"formula": "CsNaZnTe2", "space_group": "C2/c", "property": "band gap", "method": {"name": "HSE06, without phonons or spin–orbit coupling, but for the values that name the coupling", "program": "dft", "known_error": "In our tests on 150 semiconductors to which it gave 1 to 4 eV, HSE06 missed the measured gap by 0.3 eV on average, and was up to about 1 eV too narrow in ionic ones."}, "notes": ["The change that spin–orbit coupling makes to the gap is from HSE06 made self-consistent with it.", "In our tests on 16 gaps under 4 eV, HSE06 with the coupling was 0.2 eV narrower than measured on average, and it can be 1 eV narrower in an ionic crystal."], "structure": {"cell": {"a": 8.818, "b": 13.281, "c": 7.204, "beta": 121.72}, "sites": [["Cs", "4e", 0, 0.1232, 0.25], ["Na", "4e", 0, 0.7556, 0.25], ["Zn", "4e", 0, 0.5007, 0.25], ["Te", "8f", 0.1835, 0.3918, 0.1237]], "relaxed_in": "r²SCAN+rVV10", "starting_structure": "a calculated one, made by putting other elements into a structure from the Materials Project or the Crystallography Open Database and relaxing it with the learned potential PET-OMat"}, "values": {"band_gap_eV": 2.74, "gap_type": "direct", "valence_top_at": "Γ", "conduction_bottom_at": "Γ", "least_direct_gap_eV": 2.74, "band_gap_with_spin_orbit_eV": 2.55, "least_direct_gap_with_spin_orbit_eV": 2.55}, "ground_state": {"method": "r²SCAN+rVV10", "program": "dft", "energy_above_hull_meV_per_atom": 24, "band_gap_eV": 2.41, "band_gap_with_spin_orbit_eV": 2.25, "magnetic_order": "none"}, "run_times": {"this_property": ["HSE06 single point with band energies (10 atoms, 36 k-points, bands at 7 k-points): 24 s on 16 vCPUs (Intel Xeon).", "HSE06 single point (10 atoms, 16 k-points): 10 s on 16 vCPUs (AMD EPYC).", "HSE06+SOC single point (10 atoms, 16 k-points): 35 s on 16 vCPUs (Intel Xeon 6975P-C).", "Together these used 18 vCPU-minutes."]}}